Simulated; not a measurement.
{"formula": "Nb3Fe8Sn", "space_group": "P3m1", "property": "magnetocrystalline anisotropy and orbital moments", "method": {"name": "r²SCAN with spin–orbit coupling, in the projected form, by second variation, summed by tetrahedra, without the spins' canting", "program": "dft", "known_error": "On 20 ferromagnetic metals in our tests, given their measured structures and orders, it had the measured easy direction for 16 and the anisotropy constant within a factor of two for 10, but another order can reverse its sign. r²SCAN has no unique form for spins that can tilt. On 60 random magnets with small cells, in the DFT code but with smearing, older PAW data and coarser k-meshes, the spin–orbit part in its multicollinear form, which we trust less, differed from the projected form's by a median of 21%, and had the other sign for 6."}, "notes": ["The anisotropy is for 0 K, and includes the dipolar energy. We haven't tested the orbital moments against measurements.", "An element's sites are numbered as they come in the structure.", "The remaining notes are on the crystal's structure and ground state.", "r²SCAN puts the magnetic metals Cr, Fe and Co too low in energy beside many of their compounds, so one that has been made can seem unstable, most of all where that element is among its competing phases.", "r²SCAN can give a metal moments that are too large, or that the real one lacks, and can choose the wrong order."], "caution": "The crystal's structure or ground state is in some doubt; see the notes after the results.", "structure": {"cell": {"a": 4.905, "c": 7.969}, "sites": [["Nb", "1a", 0, 0, 0], ["Nb", "1a", 0, 0, 0.3786], ["Nb", "1b", "1/3", "2/3", 0.4925], ["Fe", "1c", "2/3", "1/3", 0.4358], ["Fe", "1c", "2/3", "1/3", 0.9361], ["Fe", "3d", 0.4978, 0.5022, 0.1891], ["Fe", "3d", 0.8348, 0.1652, 0.6827], ["Sn", "1b", "1/3", "2/3", 0.8737]], "relaxed_in": "r²SCAN", "starting_structure": "a calculated one, made by putting other elements into a structure from the Materials Project or the Crystallography Open Database and relaxing it with the learned potential PET-OMat"}, "values": {"anisotropy_constant_MJ_per_m3": -0.43, "anisotropy_energy_meV_per_magnetic_atom": -0.055, "easy_plane_at_right_angles_to": "c", "direction_is_clear_of_the_k_point_error": true, "field_that_turns_it_out_of_the_plane_T": 0.88, "spin_magnetisation_T": 1.21, "orbital_moments_μB": {"spins along c": {"Nb1": -0.015, "Nb2": 0.001, "Nb3": -0.007, "Fe1": 0.043, "Fe2": 0.053, "Fe3": 0.047, "Fe4": 0.05, "Sn": 0.004}, "spins along a": {"Nb1": -0.018, "Nb2": -0.003, "Nb3": -0.009, "Fe1": 0.044, "Fe2": 0.052, "Fe3": 0.049, "Fe4": 0.051, "Sn": 0.005}}}, "ground_state": {"method": "r²SCAN", "program": "dft", "energy_above_hull_meV_per_atom": 53, "magnetic_order": "ferrimagnetic", "kind_of_order_is_decided_in_this_method": false}, "notes_on_the_results": {"notes": ["Spin–orbit coupling is added to the collinear state by second variation. In r²SCAN the spin moments within atomic spheres are Nb1 −0.75, Nb2 −0.31, Nb3 −0.50, Fe1 2.51, Fe2 2.59, Fe3 2.54, Fe4 2.57, Sn −0.03 μB. The magnetic atoms are taken to be those of Fe1, Fe2, Fe3 and Fe4.", "The spins lie in the plane at right angles to c. Along c they cost 0.055 meV per magnetic atom more, so K = −0.43 MJ/m³, to within about 0.09 from the k-points and how they are summed.", "In meV per magnetic atom, the energy along a less that along c is made of −0.0331 from spin–orbit coupling in second variation with smearing, −0.0222 from removing the smearing and +0.0002 from the dipolar fields between the atoms (without a sample's shape). Half the change in each element's spin–orbit energy is Nb −0.0194, Fe −0.0160, Sn +0.0022. That splits what two elements cause together equally between them, and would add up to the first part if second order were exact. The shares leave out what removing the smearing adds, so they are at best a rough guide to which element causes the anisotropy.", "Orbital moments are means over a site's atoms, projected on orthogonalised (Löwdin) atomic orbitals, in second variation, and positive where parallel to the atom's spin.", "As a magnet it has no easy axis, and so no magnetic hardness.", "The dipolar part is summed over the spin density of the run without spin–orbit coupling. It leaves out each atom's field on itself, taking an atom to be all the points that lie nearest to it.", "In its projected form, r²SCAN sees the spin density only along the direction that is being tested, so a tilt of the spins away from that direction has no exchange field. Symmetry lets the spins cant when they lie along some of these directions. The projected form leaves out the energy of that canting, which can exceed the whole anisotropy, and reverse its sign.", "The finest k-mesh has 7,776 points. The directions' energies are summed on it by tetrahedra, which have no smearing but converge more slowly with the k-mesh. The density, the spin and orbital moments and the elements' shares have a Gaussian smearing of 0.1 eV. The PAW data and the cutoff, of 561 eV, are the defaults of the DFT code.", "The remaining notes are on the crystal's structure and ground state.", "The magnetic order is undecided, since the lowest states are too close to rank with confidence."]}, "run_times": {"this_property": ["r²SCAN single point (12 atoms, 288 k-points, spin-polarised): 54 s on 8 vCPUs (Intel Xeon).", "NumPy and SciPy, dipolar sum over the spin density: 9 s on 8 vCPUs (Intel Xeon).", "r²SCAN single point with force-theorem magnetic anisotropy, continued from the converged state, 2 runs (12 atoms, 288 k-points, spin-polarised): 6.4 min (2,304-point k-mesh for the non-self-consistent bands) and 16 min (7,776-point k-mesh for the non-self-consistent bands) on 8 vCPUs (Intel Xeon).", "Together these used 3.1 vCPU-hours."]}}